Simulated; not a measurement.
{"formula": "BaNi8As4", "space_group": "I4/m", "property": "plasma frequency and Fermi velocity", "method": {"name": "r²SCAN", "program": "The DFT code and BoltzTraP2 26.3.1", "known_error": "In our tests on 28 metals, its plasma frequencies missed the measured ones by 13% in the median and were mostly too high, most of all in the magnets Fe and FeSn, at 1.7 and 2.6 times the measured."}, "notes": ["BoltzTraP2 interpolated the bands from 404 irreducible k-points. The sums over the Fermi surface are at 300 K, without spin–orbit coupling. The plasma frequency is Drude's, unscreened. All electrons are taken to have one mean free path λ, which isn't calculated. Correlations that make electrons heavier are left out."], "structure": {"cell": {"a": 10.197, "c": 3.7}, "sites": [["Ba", "2a", 0, 0, 0], ["Ni", "8h", 0.0138, 0.3743, 0], ["Ni", "8h", 0.2283, 0.6567, 0], ["As", "8h", 0.2335, 0.4217, 0]], "relaxed_in": "r²SCAN", "starting_structure": "a calculated one, made by putting other elements into a structure from the Materials Project or the Crystallography Open Database and relaxing it with the learned potential PET-OMat"}, "values": {"plasma_frequency_eV": 2.8, "rms_fermi_velocity_1e5_m_per_s": 2.64, "resistivity_times_mean_free_path_1e-16_ohm_m2": 18.2, "lowest_plasma_frequency_eV": 2.79, "highest_plasma_frequency_eV": 2.81, "resistivity_times_mean_free_path_along_best_axis_1e-16_ohm_m2": 17.9, "resistivity_times_mean_free_path_along_worst_axis_1e-16_ohm_m2": 19.0}, "ground_state": {"method": "r²SCAN", "program": "dft", "energy_above_hull_meV_per_atom": 18, "magnetic_order": "none"}, "notes_on_the_results": {"notes": ["The plasma frequency is 2.81 eV in the ab plane and 2.79 along c, with a root mean square of 2.80. On their own k-mesh, these sums have 0.64 states per eV and atom at the Fermi level.", "The resistivity times λ is 17.9 × 10⁻¹⁶ Ω m² in the ab plane and 19.0 along c, with a harmonic mean of 18.2."]}, "run_times": {"this_property": ["r²SCAN single point with band energies, 5 runs (13 atoms, 324 k-points): from 9 s (bands at 56 k-points) to 31 s (bands at 320 k-points) on 16 vCPUs (AMD EPYC), summing to 1.7 min.", "BoltzTraP2, band interpolation and Boltzmann transport, 3 runs (13 atoms): from 3 s (6 bands, 56 irreducible k-points) to 3 s (7 bands, 404 irreducible k-points) on 4 vCPUs, summing to 9 s.", "Together these used 28 vCPU-minutes."]}}